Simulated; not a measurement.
{"formula": "Li2PbUBr8", "space_group": "P-1", "property": "refractive index and optical absorption", "method": {"name": "r²SCAN+U by independent particles, moved to HSE06's gap, without excitons, local fields, phonons or spin–orbit coupling", "program": "dft", "known_error": "We have no test on magnets, and in our tests on 54 other crystals with direct gaps over 1.2 eV, it missed the refractive index measured below the gap by 3% on average."}, "notes": ["In a magnet one shift for all transitions is crude, and those within an ion's own shell, which colour many such crystals, are missing. With Pb and uranium, spin–orbit coupling could lower the edge by anything from almost nothing to about 1.2 eV, and no value from this spectrum is corrected for that. If p, d or f levels of Pb and uranium form a band edge, spin–orbit coupling mixes them, which can brighten a weak or forbidden transition, though not one that parity forbids, and can shrink the spread between polarisations. r²SCAN+U misplaces the f levels of uranium, so the transitions from or to them are unreliable.", "Spin–orbit coupling, which is left out, splits a partly filled f shell, and may change the gap and this spectrum markedly.", "The onsets share the error of HSE06's gap. We have no test on such magnets, and in our tests on four magnetic dioxides of actinides HSE06 missed the measured gap by 0.3 eV on average.", "Coordinates of k are in the reciprocal axes of the conventional cell.", "The remaining notes are on the crystal's structure and ground state.", "The ground state's moments on uranium are the spins alone, without the orbital moments that spin–orbit coupling brings. The real moments on uranium, and their order, may be quite different, or they may vanish.", "In our tests on UO₂, CeO₂ and CeF₃, the gap in r²SCAN+U was about 1 to 3 eV too narrow (against the measured gaps in Chen and Kaltsoyannis, J. Phys. Chem. C 126, 11426, 2022; Lukens et al., Chemical Science, 2023; and Itoh et al., Journal of Luminescence, 2009).", "r²SCAN+U can choose the wrong magnetic order, or give one to a crystal that really has none."], "caution": "Some of these results are doubtful; see the notes after them.", "values": {"refractive_index_at_long_wavelengths": 1.87, "electronic_permittivity": 3.5, "refractive_index_at_589_nm": 1.92, "refractive_index_at_589_nm_by_polarisation": {"at 36° from b": 1.86, "at 19° from c": 1.95, "at 42° from a": 1.96}, "birefringence_at_long_wavelengths": 0.086, "birefringence_at_589_nm": 0.103, "abbe_number": 21, "onset_of_direct_absorption_at_1_per_μm_eV": 3.19, "onset_above_band_gap_eV": 0.45, "onset_of_direct_absorption_at_10_per_μm_eV": 5.01, "direct_absorption_at_589_nm_per_μm": 0, "efficiency_of_an_ideal_solar_cell_0.5_μm_thick_by_direct_absorption_percent": 2.3}, "structure": {"cell": {"a": 6.908, "b": 7.071, "c": 8.829, "alpha": 72.39, "beta": 90.02, "gamma": 78.34}, "sites": [["Li", "2i", 0.4553, 0.354, 0.1717], ["Pb", "1a", 0, 0, 0], ["U", "1b", 0, 0, 0.5], ["Br", "2i", 0.1059, 0.255, 0.2047], ["Br", "2i", 0.1199, 0.2301, 0.6734], ["Br", "2i", 0.3719, 0.7528, 0.5498], ["Br", "2i", 0.4053, 0.7342, 0.0651]], "relaxed_in": "r²SCAN+U (U = 1 eV on uranium)", "starting_structure": "a calculated one from the Alexandria database"}, "ground_state": {"method": "r²SCAN+U", "program": "dft", "energy_above_hull_meV_per_atom": 27, "magnetic_order": "ferromagnetic", "kind_of_order_is_decided_in_this_method": false}, "notes_on_the_results": {"notes": ["Every transition is moved up by 1.16 eV, which makes the least direct gap 2.78 eV, as in HSE06. The band gap in HSE06 is 2.74 eV, and without phonons nothing is absorbed between the two.", "The transition across r²SCAN+U's least direct gap, at the zone-boundary point k = (0, 0, 0.5), is forbidden or nearly so: its Kane energy 2|p|²/m is under 0.01 eV. The first transition at that point whose mean Kane energy is 1 eV or more lies 2.20 eV higher.", "Direct absorption that is under 1 per μm, but can still matter in a thick piece, begins at the least direct gap of 2.78 eV.", "Some polarisation reaches 1 per μm at 3.16 eV, but from 3.29 to 3.51 eV none does, and only at 3.93 eV do they all. The first polarisation lies at 5° from c and the last at 45° from c, 49° apart. In between, the strongest absorption falls back to 0.38 per μm, at 3.47 eV.", "Up to 10 eV, the mean ε₂, smoothed by 0.1 eV, has peaks of 0.59 at 4.0 eV, 2.5 at 5.6 eV and 6.9 at 6.4 eV.", "Sunlight (AM1.5G) offers 3.7 mA/cm² above the band gap of 2.74 eV, of which a film 500 nm thick on a mirror, with no reflection at its front, absorbs 1.0. With only the radiative loss of a perfect absorber with that gap, a film's efficiency would be 2.3%.", "A weaker band lies below the main absorption, and the onset at 1 per μm may be either's.", "The remaining notes are on the crystal's structure and ground state.", "The magnetic order is undecided, since the lowest states are too close to rank with confidence.", "The gap depends on the order: in r²SCAN+U and on the same k-points, another state, with opposed spins and no net moment, has a gap that is 0.08 eV wider."]}, "run_times": {"this_property": ["HSE06 single point with band energies, 2 runs (12 atoms, 18 k-points, bands at 6 k-points, spin-polarised): 14 to 26 min each on 16 vCPUs (Intel Xeon).", "PBEsol+U single point, 2 runs (12 atoms, 8 k-points, spin-polarised): 13 s to 1.7 min each on 4 vCPUs (Intel Xeon).", "PBEsol+U search for the lowest filling of the orbitals (12 atoms, 8 k-points, spin-polarised, light settings): 2.1 min on 4 vCPUs (Intel Xeon).", "r²SCAN+U single point with independent-particle optics, 2 runs (12 atoms, 120 k-points, spin-polarised): 65 s (1 k-point for the optics, 37 empty bands) and 8.0 min (82 empty bands, k·p interpolation between the k-points) on 16 vCPUs (AMD EPYC).", "Together these used 13 vCPU-hours."]}}